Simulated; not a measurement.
{"formula": "Y2FeSn4", "space_group": "Amm2", "property": "electric field gradients and quadrupole couplings", "method": {"name": "r²SCAN", "program": "dft", "known_error": "In our tests on 74 crystals, none a known magnet or with a U, 83 quadrupole couplings lay typically 10% from the measured ones, but small ones can be far off, and in four salts with nearly degenerate d orbitals Fe's Mössbauer splittings were mostly 1.6 to 3 times too large."}, "notes": ["The gradients are for atoms at rest. Vzz is the tensor's principal value of largest size. A site's number counts its element's sites in the structure's order.", "Spin–orbit coupling is left out, which can move the gradients at and beside Sn. In our tests it moved some heavy elements' by next to nothing, and Bi's in Bi₂Se₃ by over half.", "The gradients are those of the magnetic state, whose order, uneven filling of the orbitals or slight distortion can give a site a gradient or an asymmetry that the structure's symmetry forbids. Where it makes a site's atoms differ, the largest is given.", "The remaining notes are on the crystal's structure and ground state.", "r²SCAN puts the magnetic metals Cr, Fe and Co too low in energy beside many of their compounds, so one that has been made can seem unstable, most of all where that element is among its competing phases.", "r²SCAN can give a metal moments that are too large, or that the real one lacks, and can choose the wrong order."], "caution": "Some of these results are doubtful; see the notes after them.", "values": {"sites": {"Y1": {"Vzz_1e21_V_per_m2": -1.12, "asymmetry": 0.13}, "Y2": {"Vzz_1e21_V_per_m2": 1.43, "asymmetry": 0.34}, "Fe": {"Vzz_1e21_V_per_m2": -0.59, "asymmetry": 0.64, "Vzz_axis": "along a"}, "Sn1": {"Vzz_1e21_V_per_m2": 25.3, "asymmetry": 0.07}, "Sn2": {"Vzz_1e21_V_per_m2": 7.66, "asymmetry": 0.48}, "Sn3": {"Vzz_1e21_V_per_m2": -17.7, "asymmetry": 0.91}, "Sn4": {"Vzz_1e21_V_per_m2": 23.6, "asymmetry": 0.23}}}, "structure": {"cell": {"a": 4.497, "b": 4.501, "c": 16.914}, "sites": [["Y", "2a", 0, 0, 0], ["Y", "2b", 0.5, 0, 0.2088], ["Fe", "2a", 0, 0, 0.7973], ["Sn", "2a", 0, 0, 0.3649], ["Sn", "2a", 0, 0, 0.6499], ["Sn", "2b", 0.5, 0, 0.5358], ["Sn", "2b", 0.5, 0, 0.8623]], "relaxed_in": "r²SCAN", "starting_structure": "a guess, made by putting other elements into a known structure and scaling its cell"}, "ground_state": {"method": "r²SCAN", "program": "dft", "energy_above_hull_meV_per_atom": 116, "magnetic_order": "antiferromagnetic"}, "notes_on_the_results": {"notes": ["By Löwdin's projections, Fe's d orbitals hold 6.90 electrons, and dxy + dx²−y² − (dxz + dyz)/2 − dz² is 0.00, with z along the axis of Vzz. These counts move charge from anions to cations, so they compare only between sites with like neighbours, and to about 0.03 electron. A positive imbalance makes Vzz more positive, but uneven p orbitals, which aren't counted, often outweigh it.", "At Y1, Y2, Sn1, Sn2, Sn3 and Sn4, a coarser mesh of k-points may change the gradient by up to a quarter, or by 0.04 × 10²¹ V/m² where it is small.", "Where the asymmetry is near 1, Vzz's sign and axis say little.", "The remaining notes are on the crystal's structure and ground state.", "In its magnetic order, a distortion shifts atoms by up to 0.03 Å, which is averaged out in the structure that is given."]}, "run_times": {"this_property": ["r²SCAN single point with electric field gradients, 2 runs (14 atoms, spin-polarised): 69 s (270 k-points) and 2.1 min (560 k-points) on 16 vCPUs (AMD EPYC).", "r²SCAN single point (14 atoms, 288 k-points, spin-polarised): 91 s on 16 vCPUs (AMD EPYC).", "Together these used 77 vCPU-minutes."]}}